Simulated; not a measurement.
{"series": "WOF2* → WOF* + F*, on the clean faces of conductors", "what_changes": "the face", "about": "These values are gathered from the members' own records, and the series may have further members that aren't given here. A pair of members is compared in the methods that have both. The methods disagree on it if two put it in opposite orders, each by more than any stated margin, and it's otherwise too close to tell if one is within that margin. Signs are counted likewise. A percentage is null where the mean size is within the margin. Agreement between methods doesn't show that they're right.", "quantities": [{"quantity": "the reaction's energy, in eV", "methods_and_checks": ["Plane-wave PAW DFT. rev-vdW-DF2 made the structures and vibrations, from starts that learned potentials proposed, and r²SCAN+rVV10, optB88-vdW and RPBE are single points on those structures. optB88-vdW is close kin to rev-vdW-DF2, so their agreement shows little, and RPBE has no dispersion, so it binds large fragments too weakly. A star marks what is adsorbed. Each fragment is alone in its cell on a clean face, where a film that grows is crowded and rough. Energies are electronic, with no zero-point energy unless they say so. Against 9 binding energies of H, O and small molecules on Ru, Rh and Ir, derived from measurements, the mean absolute error was 0.33 eV (29% of the mean size) in rev-vdW-DF2, 0.49 (43%) in r²SCAN+rVV10, 0.33 (29%) in optB88-vdW and 0.29 (25%) in RPBE. In rev-vdW-DF2, all of them were too strong. RPBE's error is mostly that of NH₃ and two alkanes, which it binds too weakly or not at all. In rev-vdW-DF2, 7 differences between them of over 0.2 eV (0.61 on average) were 25% off, and 100% had the right sign. So rev-vdW-DF2 missed our pass mark (0.2 eV and 25%, with differences under 50% off and 85% right in sign). Trends between faces are barely tested. No measured case had a halogen, a precursor or a large ligand, or was on Mo or a compound. In all 26 whole reactions that were checked against tabulated enthalpies (of metal halides, carbonyls and RuO₄), all four methods put the way from the gaseous precursor to the film too far uphill, by a mean 1.6 to 1.9 eV a molecule (47% to 57% of the mean size). Their spread doesn't show this error, and how it's shared among the steps is unknown."], "members": [{"member": "W(110)", "rev-vdW-DF2": -0.29, "r²SCAN+rVV10": -0.29, "optB88-vdW": -0.29, "RPBE": -0.27}, {"member": "tetragonal WSi₂(112)", "rev-vdW-DF2": -1.59, "r²SCAN+rVV10": -1.69, "optB88-vdW": -1.56, "RPBE": -1.82}], "agreement": {"margin": 0.05, "all methods but RPBE": {"on_each_member's_sign": {"agree": 2, "disagree": 0}, "on_each_pair's_order": {"agree": 1, "disagree": 0}}, "all methods": {"on_each_member's_sign": {"agree": 2, "disagree": 0}, "on_each_pair's_order": {"agree": 1, "disagree": 0}}, "r²SCAN+rVV10 against rev-vdW-DF2": {"on_each_member's_sign": {"agree": 2, "disagree": 0}, "on_each_pair's_order": {"agree": 1, "disagree": 0}, "mean_difference": -0.05, "mean_absolute_difference_as_percent_of_the_mean_size": 5.3, "mean_absolute_difference_in_changes_between_members_as_percent_of_their_mean_size": 7.7}, "optB88-vdW against rev-vdW-DF2": {"on_each_member's_sign": {"agree": 2, "disagree": 0}, "on_each_pair's_order": {"agree": 1, "disagree": 0}, "mean_difference": 0.015, "mean_absolute_difference_as_percent_of_the_mean_size": 1.6, "mean_absolute_difference_in_changes_between_members_as_percent_of_their_mean_size": 2.3}, "RPBE against rev-vdW-DF2": {"on_each_member's_sign": {"agree": 2, "disagree": 0}, "on_each_pair's_order": {"agree": 1, "disagree": 0}, "mean_difference": -0.105, "mean_absolute_difference_as_percent_of_the_mean_size": 13.3, "mean_absolute_difference_in_changes_between_members_as_percent_of_their_mean_size": 19.2}}}, {"quantity": "the barrier, as the rise from the reactants to the highest of them, the top and the products, in eV", "methods_and_checks": ["Plane-wave PAW DFT. rev-vdW-DF2 made the structures and vibrations, from starts that learned potentials proposed, and r²SCAN+rVV10, optB88-vdW and RPBE are single points on those structures. optB88-vdW is close kin to rev-vdW-DF2, so their agreement shows little, and RPBE has no dispersion, so it binds large fragments too weakly. A star marks what is adsorbed. Each fragment is alone in its cell on a clean face, where a film that grows is crowded and rough. Energies are electronic, with no zero-point energy unless they say so. Against 15 barriers of small molecules on Ru, Rh, Ir and NiAl, derived from measurements (three are those of functionals that match molecular beams, one of them RPBE), the mean absolute error was 0.41 eV (46% of the mean size) in rev-vdW-DF2, 0.50 (55%) in r²SCAN+rVV10, 0.35 (39%) in optB88-vdW and 0.16 (18%) in RPBE. On average rev-vdW-DF2 put the 7 from the gas 0.56 eV (77%) too low, the 5 splittings on the surface 0.29 eV (31%) too low and the 3 recombinations 0.28 eV (22%) too high. In rev-vdW-DF2, 29 differences between them of over 0.2 eV (0.87 on average) were 58% off, and 86% had the right sign. So rev-vdW-DF2 missed our pass mark (0.2 eV and 25%, with differences under 50% off and 85% right in sign). RPBE met it. Trends between faces are barely tested. No measured case had a halogen, a precursor or a large ligand, or was on Mo or a silicide. In all 26 whole reactions that were checked against tabulated enthalpies (of metal halides, carbonyls and RuO₄), all four methods put the way from the gaseous precursor to the film too far uphill, by a mean 1.6 to 1.9 eV a molecule (47% to 57% of the mean size). Their spread doesn't show this error, and how it's shared among the steps is unknown."]}]}